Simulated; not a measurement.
{"material": "amorphous La₄₃Al₂₃Hf₂₀Nb₁₄ oxide", "family": "amorphous high-κ oxides", "design": {"base": "La", "second": "Al", "second_percent": 23, "third": "Hf", "third_percent": 20, "fourth": "Nb", "fourth_percent": 14, "nitrogen": 0}, "nominal_atomic_percent": {"Al": 8.39, "Hf": 7.3, "La": 15.69, "Nb": 5.11, "O": 63.5}, "method": "One cell of this glass, which learned potentials quenched from the melt and DFT then relaxed. One cell's values scatter about the glass's. Springs kept the hot anions from pairing. So fast a quench leaves more disorder than a real glass has, and the composition may really crystallise or unmix. VASP then calculated the cells in r²SCAN+rVV10 at one k-point, without spin. A cell counts as relaxed if no force is over 0.15 eV/Å. A learned potential proposes how the ions follow a strain or a field, and directions in which it slides are pinned. That can leave one cell's modulus a fifth too high. The moduli are Voigt's averages, an upper bound. Neighbours are counted within 1.32 times the cation's usual distance to its three nearest anions, and their means are over the cations. The mean bond length averages each kind of bond's median. The formation energy is from the elements' crystals and molecules, whose runs had their own cutoff and k-meshes, with no correction. The electrons' responses are plain r²SCAN's. The spectrum is of independent electrons on a finer mesh, with the empty bands raised by HSE06's shift. Tauc's line is fitted where α is 30,000 to 200,000 per cm, and no gap is given where it ends well below the cells' lowest transitions. The index is at 633 nm, from ε∞ in a finite field, with that spectrum's dispersion.", "check_against_measurements": {"summary": "Against measurements on dense films and bulk glasses of oxides and oxynitrides, this method's mean error, and its root-mean-square error in a change, were: density 1% low and 5% (45 cases); Young's modulus 18% low and 21% (29 cases); index 1% high and 3% (34 cases); dielectric constant κ 3% low and 37% (76 cases); Tauc gap 13% low and 23% (31 cases, and 1 with no value). Over amorphous materials of all sorts, they were 1% high and 2% for 50 bond lengths, and 1% high and 13% for 53 coordination numbers. No formation energy or thermal conductivity was compared.", "properties": {"density": {"bar": "met", "least_change_taken_as_resolved": "12%"}, "Young's modulus": {"bar": "missed, with an error in a change of 21% (23% among films), against a bar of 11% and 64% for predicting no change", "least_change_taken_as_resolved": "26%"}, "refractive index": {"bar": "missed, with an error in a change of 4.1% among films, against a bar of 3.5% and 19% for predicting no change", "least_change_taken_as_resolved": "7%"}, "dielectric constant κ": {"bar": "missed, with an error in a change of 37% (45% among films), against a bar of 15% and 90% for predicting no change", "least_change_taken_as_resolved": "57%"}, "Tauc gap": {"bar": "missed, with an error in a change of 23%, against a bar of 9% and 39% for predicting no change", "least_change_taken_as_resolved": "26%"}, "mean bond length": {"bar": "missed, with an error in a change of 2.7% among films, against a bar of 2% and 22% for predicting no change", "least_change_taken_as_resolved": "4%"}, "mean coordination number": {"bar": "missed, with an error in a change of 13% (15% among films), against a bar of 10% and 69% for predicting no change", "least_change_taken_as_resolved": "17%"}}}, "known_limit": "In the comparison with measurements, five of nine films with much La or Zr had a calculated κ of 1.6 to 1.8 times the measured one, though two of LaLuO₃ had a third too little. So a rise in κ that comes from adding either may not be real.", "atoms_in_the_cell": {"Al": 8, "Hf": 7, "La": 15, "Nb": 5, "O": 61}, "density_g_per_cm3": 6.259, "youngs_modulus_gpa": 94.339, "mean_coordination": 6.229, "mean_bond_length_angstrom": 2.241, "formation_energy_ev_per_atom": -3.536, "static_dielectric_constant": 21.517, "refractive_index": 2.029, "tauc_gap_ev": 4.574, "bulk_modulus_gpa": 102.913, "shear_modulus_gpa": 35.013, "electronic_dielectric_constant": 3.99, "hse06_gap_between_levels_at_gamma_ev": 4.565, "failures": [], "structure_from_the_learned_potential": {"cubic_cell_side_angstrom": 11.037, "positions_angstrom": {"Al": [[8.614, 10.205, 9.366], [8.662, 7.224, 9.253], [7.305, 10.327, 3.722], [10.994, 0.866, 10.538], [10.213, 6.762, 7.107], [4.544, 1.418, 4.195], [2.524, 0.442, 5.806], [8.283, 9.244, 6.572]], "Hf": [[5.249, 4.639, 2.386], [8.267, 5.649, 1.363], [5.467, 6.862, 7.514], [2.41, 6.84, 8.621], [7.301, 3.318, 7.601], [2.637, 2.416, 1.341], [10.704, 10.868, 4.726]], "La": [[2.567, 6.655, 1.338], [6.056, 8.049, 10.923], [4.924, 8.456, 4.468], [1.402, 7.674, 5.031], [10.594, 2.957, 6.432], [5.758, 0.458, 1.288], [0.509, 9.94, 7.956], [9.442, 9.037, 1.43], [4.837, 4.281, 10.022], [7.555, 2.644, 4.214], [3.901, 4.151, 5.865], [10.611, 4.234, 10.049], [8.18, 6.194, 4.771], [5.457, 10.94, 7.338], [10.234, 1.97, 2.167]], "Nb": [[1.532, 9.898, 2.338], [7.677, 2.656, 10.92], [2.534, 1.926, 8.836], [0.545, 4.687, 3.746], [3.009, 9.9, 10.564]], "O": [[4.01, 1.523, 2.492], [8.102, 4.121, 5.949], [1.13, 8.714, 0.918], [5.938, 6.552, 5.569], [0.925, 2.75, 8.553], [3.491, 2.195, 10.49], [2.693, 11.009, 1.088], [3.517, 4.269, 1.204], [9.892, 9.797, 6.194], [8.469, 7.163, 11.037], [7.255, 4.733, 2.937], [3.364, 6.312, 6.907], [6.36, 9.432, 2.489], [4.638, 10.497, 9.978], [6.01, 5.911, 0.883], [8.642, 7.535, 6.769], [7.625, 10.206, 7.896], [1.034, 0.539, 3.26], [4.944, 8.701, 6.933], [10.019, 0.217, 9.207], [6.655, 2.169, 9.403], [1.658, 9.835, 5.676], [1.505, 4.43, 5.305], [1.009, 6.353, 3.023], [5.195, 3.3, 4.016], [9.618, 1.531, 4.79], [1.573, 0.22, 9.773], [4.336, 6.671, 9.363], [10.529, 6.173, 5.468], [8.739, 7.082, 2.664], [3.197, 2.043, 5.24], [0.124, 9.14, 3.47], [9.739, 5.968, 8.6], [4.187, 10.858, 5.129], [9.914, 3.964, 3.952], [3.045, 0.554, 7.596], [7.83, 1.742, 1.64], [7.96, 4.437, 10.557], [9.184, 3.125, 8.213], [7.128, 9.463, 5.237], [6.238, 0.736, 3.72], [8.971, 10.56, 3.294], [9.959, 4.603, 1.277], [3.599, 3.277, 8.105], [10.733, 10.962, 0.992], [2.307, 8.759, 9.181], [6.45, 1.958, 6.443], [9.519, 2.13, 10.814], [3.816, 8.497, 0.522], [5.909, 4.765, 7.87], [1.338, 3.385, 2.67], [1.702, 5.681, 10.031], [5.924, 3.12, 0.803], [0.766, 7.483, 7.42], [2.796, 8.785, 3.178], [6.932, 7.357, 8.861], [0.89, 2.256, 0.311], [7.667, 10.076, 10.863], [0.753, 0.978, 6.172], [4.202, 6.142, 3.174], [9.577, 8.721, 9.129]]}}, "structure_relaxed_by_dft": {"cubic_cell_side_angstrom": 10.98, "positions_angstrom": {"Al": [[8.598, 10.18, 9.256], [8.622, 7.197, 9.169], [7.288, 10.244, 3.609], [10.965, 0.863, 10.47], [10.136, 6.696, 7.039], [4.541, 1.433, 4.225], [2.516, 0.458, 5.793], [8.251, 9.158, 6.48]], "Hf": [[5.212, 4.618, 2.402], [8.185, 5.617, 1.352], [5.438, 6.853, 7.518], [2.363, 6.779, 8.567], [7.24, 3.315, 7.566], [2.62, 2.425, 1.363], [10.627, 10.792, 4.689]], "La": [[2.548, 6.604, 1.343], [6.063, 8.091, 10.932], [4.877, 8.452, 4.508], [1.38, 7.631, 4.982], [10.496, 2.917, 6.418], [5.636, 0.513, 1.257], [0.548, 9.879, 7.896], [9.42, 8.975, 1.364], [4.829, 4.281, 9.998], [7.514, 2.62, 4.208], [3.89, 4.199, 5.813], [10.549, 4.23, 10.016], [8.064, 6.211, 4.739], [5.428, 10.95, 7.39], [10.177, 1.963, 2.149]], "Nb": [[1.514, 9.874, 2.295], [7.651, 2.609, 10.848], [2.526, 1.946, 8.828], [0.486, 4.678, 3.745], [2.998, 9.823, 10.507]], "O": [[3.971, 1.548, 2.535], [8.063, 4.118, 5.936], [1.183, 8.687, 0.834], [5.847, 6.491, 5.557], [0.899, 2.745, 8.519], [3.524, 2.172, 10.471], [2.772, 10.953, 1.104], [3.508, 4.267, 1.197], [9.907, 9.577, 6.093], [8.488, 7.1, 10.956], [7.214, 4.719, 2.96], [3.339, 6.361, 6.831], [6.334, 9.389, 2.357], [4.654, 10.401, 9.922], [5.983, 5.9, 0.92], [8.536, 7.45, 6.801], [7.639, 10.196, 7.762], [1.024, 0.561, 3.255], [5.008, 8.716, 6.915], [10.006, 0.242, 9.114], [6.588, 2.117, 9.344], [1.719, 9.768, 5.648], [1.486, 4.446, 5.286], [0.932, 6.338, 2.969], [5.176, 3.28, 4.008], [9.457, 1.432, 4.894], [1.587, 0.204, 9.751], [4.289, 6.616, 9.311], [10.419, 6.114, 5.394], [8.636, 7.076, 2.634], [3.173, 2.06, 5.242], [0.129, 9.087, 3.411], [9.692, 5.914, 8.546], [4.196, 10.824, 5.151], [9.855, 3.81, 3.957], [3.008, 0.57, 7.588], [7.793, 1.737, 1.632], [7.887, 4.406, 10.495], [9.098, 3.092, 8.223], [7.177, 9.266, 5.069], [6.203, 0.695, 3.693], [8.959, 10.527, 3.212], [9.865, 4.532, 1.319], [3.557, 3.311, 8.08], [10.765, 10.886, 0.984], [2.326, 8.694, 9.097], [6.336, 1.985, 6.402], [9.495, 2.089, 10.761], [3.815, 8.427, 0.521], [5.889, 4.775, 7.851], [1.333, 3.405, 2.662], [1.666, 5.635, 10.008], [5.902, 3.101, 0.828], [0.746, 7.4, 7.361], [2.782, 8.75, 3.144], [6.883, 7.365, 8.867], [0.912, 2.25, 0.292], [7.662, 10.062, 10.752], [0.732, 0.936, 6.14], [4.113, 6.057, 3.242], [9.554, 8.689, 9.067]]}}, "run_times": ["melt and quench on the learned potential PET-MAD-S 1.6 (with VASP's single points, to correct its pressure), 6 runs (96 to 102 atoms): 5,135 to 5,630 s each on 4 vCPUs (AMD EPYC, Intel Xeon).", "r²SCAN+rVV10 relaxation in VASP, 6 runs (96 to 102 atoms): 854 to 2,909 s each on 16 vCPUs (AMD EPYC).", "r²SCAN response to a field in VASP, 4 runs (96 to 101 atoms): 1,634 to 3,398 s each on 16 vCPUs (AMD EPYC, Intel Xeon).", "r²SCAN+rVV10 force constants in VASP, 4 runs (96 to 101 atoms): 592 to 1,307 s each on 16 vCPUs (AMD EPYC).", "r²SCAN+rVV10 elastic constants in VASP, 6 runs (96 to 102 atoms): 1,506 to 3,143 s each on 16 vCPUs (AMD EPYC, Intel Xeon).", "HSE06 levels in VASP, 4 runs (96 to 101 atoms): 331 to 620 s each on 16 vCPUs (AMD EPYC).", "r²SCAN optical spectrum in VASP, 4 runs (96 to 101 atoms): 1,003 to 1,215 s each on 16 vCPUs (AMD EPYC)."]}